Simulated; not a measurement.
{"formula": "Pd5PtSe12", "space_group": "C2/m", "property": "plasma frequency and Fermi velocity", "method": {"name": "r²SCAN+rVV10", "program": "The DFT code and BoltzTraP2 26.3.1", "known_error": "In our tests on 28 metals, its plasma frequencies missed the measured ones by 13% in the median and were mostly too high, most of all in the magnets Fe and FeSn, at 1.7 and 2.6 times the measured."}, "notes": ["BoltzTraP2 interpolated the bands from 1199 irreducible k-points. The sums over the Fermi surface are at 300 K, without spin–orbit coupling. The plasma frequency is Drude's, unscreened. All electrons are taken to have one mean free path λ, which isn't calculated. Correlations that make electrons heavier are left out."], "values": {"plasma_frequency_eV": 1.92, "rms_fermi_velocity_1e5_m_per_s": 3.1, "resistivity_times_mean_free_path_1e-16_ohm_m2": 47.0, "lowest_plasma_frequency_eV": 1.83, "highest_plasma_frequency_eV": 2.02, "resistivity_times_mean_free_path_along_best_axis_1e-16_ohm_m2": 44.4, "resistivity_times_mean_free_path_along_worst_axis_1e-16_ohm_m2": 49.4}, "structure": {"cell": {"a": 6.423, "b": 11.124, "c": 10.862, "beta": 101.4}, "sites": [["Pd", "2a", 0, 0, 0], ["Pd", "4g", 0, 0.3333, 0], ["Pd", "4h", 0, 0.1667, 0.5], ["Pt", "2d", 0, 0.5, 0.5], ["Se", "4i", 0.1262, 0, 0.3767], ["Se", "4i", 0.2925, 0, 0.8763], ["Se", "8j", 0.1251, 0.3338, 0.3766], ["Se", "8j", 0.2081, 0.1664, 0.1235]], "relaxed_in": "r²SCAN+rVV10", "starting_structure": "a calculated one from the Alexandria database"}, "ground_state": {"method": "r²SCAN+rVV10", "program": "dft", "energy_above_hull_meV_per_atom": 16, "magnetic_order": "none"}, "notes_on_the_results": {"notes": ["The plasma frequency is 2.02 eV at 10° from the normal to the ab plane, 1.89 at 10° from a and 1.83 along b, with a root mean square of 1.92. On their own k-mesh, these sums have 0.31 states per eV and atom at the Fermi level.", "The resistivity times λ is 44.4 × 10⁻¹⁶ Ω m² at 12° from the normal to the ab plane, 47.5 at 12° from a and 49.4 along b, with a harmonic mean of 47.0."]}, "run_times": {"this_property": ["r²SCAN+rVV10 single point with band energies, 8 runs (18 atoms, 120 k-points): from 37 s (bands at 72 k-points) to 2.5 min (bands at 320 k-points) on 16 vCPUs (Intel Xeon), summing to 12 min.", "BoltzTraP2, band interpolation and Boltzmann transport, 4 runs (18 atoms, 6 bands): from 3 s (72 irreducible k-points) to 12 s (1,199 irreducible k-points) on 4 vCPUs (Intel Xeon), summing to 23 s.", "Together these used 3.2 vCPU-hours."]}}